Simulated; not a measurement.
{"formula": "Ag4SeS", "space_group": "Imma", "property": "band gap", "method": {"name": "HSE06, without phonons or spin–orbit coupling", "program": "dft", "known_error": "In our tests HSE06 closed several narrow gaps, of up to 0.3 eV, and an optical one of 0.75 eV. A zero can also be false where the real crystal has a lower symmetry."}, "notes": ["The calculation keeps the crystal's symmetry, so it could miss a gap that needs orbitals or charges to order, or atoms to pair.", "The remaining notes are on the crystal's structure and ground state.", "r²SCAN puts Cu's and Ag's filled d levels too high, so such a compound's gap is typically 0.6 to 1.1 eV too narrow, and can close."], "structure": {"cell": {"a": 6.169, "b": 6.542, "c": 12.328}, "sites": [["Ag", "8f", 0.2501, 0, 0], ["Ag", "8g", 0.25, 0.0242, 0.25], ["Se", "4e", 0, 0.25, 0.631], ["S", "4e", 0, 0.25, 0.1195]], "relaxed_in": "r²SCAN", "starting_structure": "a calculated one from the Alexandria database"}, "values": {"band_gap_eV": 0.0}, "ground_state": {"method": "r²SCAN", "program": "dft", "energy_above_hull_meV_per_atom": 48, "band_gap_eV": 0.0, "magnetic_order": "none"}, "notes_on_the_results": {"notes": ["The bands touch, cross or nearly do, so any gap is under 0.05 eV.", "The band edges aren't followed once the gap has closed, so how far the bands overlap or have crossed is unknown.", "The remaining notes are on the crystal's structure and ground state.", "The crystal's relaxation began in space group C2/c with 12 atoms in the primitive cell, and ended within 0.03 Å of the higher symmetry of space group Imma.", "Another structure of this formula, one from OQMD in space group P4mm, lies 31 meV per atom below the crystal."]}, "run_times": {"this_property": ["HSE06 single point with band energies (12 atoms, 75 k-points, bands at 1 k-point): 59 s on 16 vCPUs (Intel Xeon).", "HSE06 single point (12 atoms, 75 k-points): 55 s on 16 vCPUs (Intel Xeon).", "Together these used 30 vCPU-minutes."]}}